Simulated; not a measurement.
{"formula": "C12H7LaN2O7", "space_group": "Cc", "property": "band gap under pressure", "method": {"name": "r²SCAN+rVV10, from cells of slightly less and more volume with the shape and atoms relaxed, at 0 K", "program": "dft", "known_error": "In our tests of r²SCAN on nine mostly stiff crystals without moments, the gap's dE/d ln V was on average 1.0 eV from the measured one and its dE/dP 7 meV per GPa, though a soft crystal's error per GPa can be many times that."}, "notes": ["The remaining notes are on the crystal's structure and ground state.", "The gap in r²SCAN+rVV10 is typically 20 to 30% too narrow, by our tests."], "structure": {"cell": {"a": 17.483, "b": 10.656, "c": 6.778, "beta": 111.1}, "sites": [["La", "4a", 0.001, 0.2473, -0.0069], ["C", "4a", 0.0079, 0.4439, 0.4071], ["C", "4a", 0.0768, -0.0022, 0.7964], ["C", "4a", 0.0894, 0.4563, 0.5814], ["C", "4a", 0.1354, 0.3509, 0.673], ["C", "4a", 0.154, 0.0767, 0.3481], ["C", "4a", 0.1922, 0.406, 0.2788], ["C", "4a", 0.2118, 0.2722, 0.3345], ["C", "4a", 0.2129, 0.3686, 0.8198], ["C", "4a", 0.2306, 0.0228, 0.4529], ["C", "4a", 0.2438, 0.4899, 0.8735], ["C", "4a", 0.2926, 0.2218, 0.4291], ["C", "4a", 0.2997, 0.0949, 0.491], ["O", "4a", 0.0091, 0.0554, 0.1979], ["O", "4a", 0.0837, 0.1106, 0.8564], ["O", "4a", 0.3187, 0.5001, 0.5184], ["O", "4a", 0.3581, 0.2893, 0.4556], ["O", "4a", 0.4157, 0.2807, 0.0914], ["O", "4a", 0.4654, 0.0415, 0.3455], ["O", "4a", 0.4873, 0.1634, 0.8257], ["N", "4a", 0.1165, 0.427, 0.137], ["N", "4a", 0.1461, 0.1973, 0.2909], ["H", "4a", 0.1104, 0.2582, 0.6265], ["H", "4a", 0.2346, 0.0746, 1.0011], ["H", "4a", 0.252, 0.2904, 0.8969], ["H", "4a", 0.342, 0.4121, 0.5045], ["H", "4a", 0.3602, 0.0557, 0.5699], ["H", "4a", 0.3916, 0.3641, 0.0563], ["H", "4a", 0.4382, 0.2579, -0.0162]], "relaxed_in": "r²SCAN+rVV10", "starting_structure": "a measured one from the Crystallography Open Database"}, "values": {"gap_slope_with_pressure_meV_per_GPa": -74.6, "gap_slope_with_log_volume_eV": 2.12, "least_direct_gap_slope_with_log_volume_eV": 2.09, "hydrostatic_bulk_modulus_GPa": 28.4}, "ground_state": {"method": "r²SCAN+rVV10", "program": "dft", "energy_above_hull_meV_per_atom": 187, "band_gap_eV": 2.35, "magnetic_order": "none"}, "notes_on_the_results": {"notes": ["With 2% less and more volume (steps of 0.02 in ln V), and the shape and atoms relaxed, the pressure changes by +0.60 and −0.53 GPa, which is a bulk modulus of 28.4 GPa. Each 1% of volume changes a by 0.17%, b by 0.03% and c by 0.80%, and the angles too.", "The r²SCAN+rVV10 gap changes by −43 meV when squeezed and by +42 meV when stretched, so dE/d ln V is 2.12 eV and dE/dP is −74.6 meV per GPa.", "The least direct gap changes by −42 meV when squeezed and by +41 meV when stretched, so its dE/d ln V is 2.09 eV and its dE/dP is −73.7 meV per GPa."]}, "run_times": {"this_property": ["r²SCAN+rVV10 relaxation in a fixed cell, 9 runs (58 atoms, 72 k-points): from 47 s (4 steps) to 2.4 min (9 steps) on 16 vCPUs (AMD EPYC), summing to 15 min.", "r²SCAN+rVV10 single point with band energies, 3 runs (58 atoms, 24 k-points): from 32 s to 37 s (both of those: bands at 41 k-points) on 16 vCPUs (AMD EPYC), summing to 1.7 min.", "Together these used 4.5 vCPU-hours."]}}